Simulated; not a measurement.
{"formula": "Sr8AgZn2", "space_group": "C2/m", "property": "magnetic moments under pressure", "method": {"name": "r²SCAN, from cells of slightly less and more volume with the shape and atoms relaxed, at 0 K", "program": "dft", "known_error": "In our tests of r²SCAN on three strongly magnetic metals, the net moment's fall with pressure was within 12% of the measured one in two of them, but three times too small in YFe₂, and in 29 crystals whose d ln m/d ln V was 1 or more, another meta-GGA found no magnetic order in half, and typically differed by a factor of two in the rest."}, "caution": "The crystal's structure or ground state is in some doubt; see the notes after the results.", "values": {"log_moment_slope_with_log_volume": 0.35, "hydrostatic_bulk_modulus_GPa": 16.8}, "structure": {"cell": {"a": 20.833, "b": 5.603, "c": 7.895, "beta": 105.73}, "sites": [["Sr", "4i", 0.0914, 0, 0.4397], ["Sr", "4i", 0.168, 0, 0.9698], ["Sr", "4i", 0.2911, 0, 0.6707], ["Sr", "4i", 0.4629, 0, 0.2014], ["Ag", "2a", 0, 0, 0], ["Zn", "4i", 0.3129, 0, 0.279]], "relaxed_in": "r²SCAN", "starting_structure": "a calculated one from the Alexandria database"}, "ground_state": {"method": "r²SCAN", "program": "dft", "energy_above_hull_meV_per_atom": 57, "magnetic_order": "antiferromagnetic"}, "notes_on_the_results": {"notes": ["With 2% less and more volume (steps of 0.02 in ln V), and the shape and atoms relaxed, in the same magnetic order, the pressure changes by +0.35 and −0.32 GPa, which is a bulk modulus of 16.8 GPa. Each 1% of volume changes a by 0.45%, b by 0.28% and c by 0.23%, and the angles too.", "The integral of the spin density's size, which is 0.31 μB per atom, changes by −0.78% when squeezed and by +0.60% when stretched, so d ln m/d ln V is 0.35.", "The remaining notes are on the crystal's structure and ground state.", "Only some starts reach its moments, and DFT often gives such a metal moments that the real one lacks, so this one's may not be real."]}, "run_times": {"this_property": ["r²SCAN relaxation in a fixed cell, 9 runs (22 atoms, 120 k-points, spin-polarised): from 3.3 min (2 steps) to 8.2 min (1 step) on 16 vCPUs, summing to 52 min."]}}